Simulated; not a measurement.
{"formula": "YRh2Al9", "space_group": "I4_1/amd", "property": "Bader charges", "method": {"name": "r²SCAN, with Bader's analysis of the density", "program": "our DFT code", "known_error": "In our tests on over 100 crystals, our DFT code's and VASP's mean charges of an element differed by 0.01 e in the median, and by about 0.3 e at most, in perchlorates, where our DFT code's match a calculation with all the electrons."}, "notes": ["Sites are numbered by element in the order of the structure's list, and are given only where an element's atoms differ by 0.05 e or more.", "A Bader charge is not an oxidation state: in a salt it's usually smaller, and in an alloy it also counts how the atoms share the space.", "Our own script averages the atoms' charges, and gives any maximum of the density on a bond between two like atoms of a non-metal or metalloid to those atoms.", "Electrons between the atoms, as in an electride, count as an atom's unless the density has a maximum there."], "structure": {"origin_choice": 2, "cell": {"a": 10.69, "c": 6.837}, "sites": [["Y", "4a", 0, 0.75, 0.125], ["Rh", "8d", 0, 0, 0.5], ["Al", "4b", 0, 0.25, 0.375], ["Al", "32i", 0.1218, 0.0503, 0.1842]], "relaxed_in": "r²SCAN", "starting_structure": "a calculated one from the Alexandria database"}, "values": {"mean_charges_e": {"Y": 1.6, "Rh": -4.56, "Al": 0.83}, "charges_of_unlike_sites_e": {"Al1": 1.19, "Al2": 0.79}, "mean_basin_volumes_Å3": {"Y": 17.1, "Rh": 34.1, "Al": 12.2}}, "ground_state": {"method": "r²SCAN", "program": "our DFT code", "energy_above_hull_meV_per_atom": 64, "magnetic_order": "none"}, "run_times": {"this_property": ["Our DFT code, r²SCAN single point with Bader charges (24 atoms, 256 k-points): 29 s on 16 vCPUs (AMD EPYC)."]}}